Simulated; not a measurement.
{"formula": "Lu3SnC", "space_group": "Pm-3m", "property": "electron–phonon coupling and superconductivity", "method": {"name": "Harmonic phonons and their coupling to the electrons by linear response in PBEsol, with spin–orbit coupling, and then the isotropic Eliashberg equations, with an assumed μ* of 0.13, the conventional value (arXiv:cond-mat/9604124), which we take at the phonons' root mean square energy", "program": "dft", "known_error": "In our tests on 11 heavy superconductors it gave 0.4 to 3.4 times the measured transition temperatures, and typically 0.8 times."}, "notes": ["The mesh of phonons stands for a supercell 14 Å wide. The electrons' smearing of 0.4 eV, with which the phonons were calculated, can hide a weak charge-density wave. For the sums over the Fermi surface, the phonons and their coupling were interpolated onto a much denser mesh.", "A transition temperature of zero means that none was found down to 0.1 K.", "It's in PBEsol since we don't run r²SCAN's linear response with spin–orbit coupling."], "caution": "Some of these results are doubtful; see the notes after them.", "structure": {"cell": {"a": 4.726}, "sites": [["Lu", "3c", 0, 0.5, 0.5], ["Sn", "1a", 0, 0, 0], ["C", "1b", 0.5, 0.5, 0.5]], "relaxed_in": "r²SCAN", "starting_structure": "a calculated one from the Materials Project"}, "values": {"electron_phonon_coupling_lambda": 0.24, "lambda_by_the_element_that_moves": {"Lu": 0.15, "Sn": 0.05, "C": 0.04}, "three_lowest_branches_share_of_lambda_percent": 23, "most_strongly_coupled_share_of_the_zone_that_gives_half_of_lambda_percent": 41, "superconducting_temperature_K": 0.0, "superconducting_temperature_at_other_mu_star_K": {"0.10": 0, "0.16": 0}, "superconducting_temperature_anisotropic_K": 0.0, "sommerfeld_coefficient_with_phonon_enhancement_mJ_per_K2_per_mol_of_formula_units": 5.8, "states_of_both_spins_at_fermi_level_per_eV_per_atom": 0.4, "plasma_energy_eV": 3.3, "root_mean_square_fermi_speed_1e6_m_per_s": 0.47, "coupling_weighted_logarithmic_mean_phonon_energy_meV": 15, "coupling_weighted_root_mean_square_phonon_energy_meV": 26, "lambda_times_mean_square_phonon_energy_meV2": 160, "phonon_energy_below_which_half_of_lambda_lies_meV": 13, "highest_phonon_energy_meV": 68}, "ground_state": {"method": "r²SCAN", "program": "dft", "energy_above_hull_meV_per_atom": 0, "magnetic_order": "none"}, "notes_on_the_results": {"notes": ["The values aren't for the structure given, but for the one to which it relaxes again in PBEsol without spin–orbit coupling, where its volume is 2.6% smaller.", "With an eighth of the points on the mesh for the Fermi surface, λ comes out 1% higher. The full mesh's density of states is within 3% of the converged one. The phonons' own mesh wasn't refined. The phonons were calculated directly at none of the wavevectors that would double the primitive cell, so an instability there could be missed."]}, "run_times": {"this_property": ["PBEsol single point, 2 runs (5 atoms): 6 s (5×5×5 k-mesh) and 9 s (864 k-points) on 4 vCPUs (Intel Xeon).", "PBEsol relaxation (5 atoms, 500 k-points, 4 steps): 12 s on 4 vCPUs (Intel Xeon).", "PBEsol+SOC DFPT electron–phonon coupling with its ground state, Boltzmann resistivity and Eliashberg equations (5 atoms, 6×6×6 k-mesh, 3×3×3 q-mesh, 18×18×18 fine k- and q-mesh): 9.9 min on 60 vCPUs (Intel Xeon).", "Together these used 9.9 vCPU-hours."]}}